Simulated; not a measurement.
{"formula": "Hf3Pd4", "space_group": "R-3", "property": "optical response and colour of a metal", "method": {"name": "r²SCAN", "program": "dft", "known_error": "In our tests on 21 metals, its reflectance near 633 nm missed the measured one by 4 percentage points in the median, but by 19 to 28 in copper, TiN and AuAl₂, and in an earlier test by 38 in VN."}, "notes": ["The spectrum is that of independent particles, without local fields or spin–orbit coupling. The free electrons' damping isn't calculated, but taken as 0.1 eV. The transitions between bands are smeared by 0.1 eV, and their lifetimes, which would smooth peaks and dips, are left out.", "A reflectance is a flat surface's at normal incidence, and the colour is that of its mirror reflection in daylight. They and ε are means over polarisations. The film is free-standing and has that mean ε, and the sunlight is AM1.5G. The sphere is far smaller than the wavelength, and a value for a range is a mean over photon energy. The dip is the lowest clear local minimum from 390 to 750 nm, and its place is only rough.", "The lowest plasmon is taken as the first energy at which ε₁ rises through zero with an ε₂ under 2, or under 5 if that zero is sharp. The strongest peak of energy loss can lie far higher. Over 8 eV ε₁ often grazes zero, so the plasmon can be many eV wide, and another zero could have counted. Its energy hasn't been tested against measurement."], "structure": {"cell": {"a": 12.404, "c": 5.55}, "sites": [["Hf", "18f", 0.0432, 0.2186, 0.218], ["Pd", "3a", 0, 0, 0], ["Pd", "3b", 0, 0, 0.5], ["Pd", "18f", 0.0528, 0.266, 0.7047]], "relaxed_in": "r²SCAN", "starting_structure": "a calculated one from the Alexandria database"}, "values": {"unscreened_plasma_energy_of_free_electrons_eV": 2.95, "least_unscreened_plasma_energy_over_polarisations_eV": 2.62, "polarisation_of_plasmon_and_onset": "along c", "lowest_plasmon_eV": 11.57, "interband_onset_eV": null, "reflectance_percent": {"450 nm": 38, "550 nm": 43, "633 nm": 51, "650 nm": 52}, "permittivity_at_633_nm": {"ε1": -2.3, "ε2": 14}, "dip_in_reflectance": {"wavelength_nm": 410, "reflectance_percent": 37}, "interband_ε2": {"0.5 eV": 88, "0.75 eV": 58, "1 eV": 38, "1.25 eV": 27, "1.5 eV": 21, "2 eV": 13, "3 eV": 10, "5 eV": 11}, "plasmonic_quality_−ε1/ε2_at_633_nm": 0.17, "colour_CIELAB": {"L*": 72, "a*": 4, "b*": 7, "C*": 8}, "sunlight_absorbed_by_an_opaque_piece_percent": 45, "daylight_through_a_10_nm_film_percent": 36, "width_of_hyperbolic_range_eV": 0.0, "absorption_of_a_small_sphere_in_water_um2_per_um3": {"400 to 700 nm": 18, "700 to 1350 nm": 6.1}, "mean_interband_ε2_from_800_to_2500_nm": 43}, "ground_state": {"method": "r²SCAN", "program": "dft", "energy_above_hull_meV_per_atom": 16, "magnetic_order": "none"}, "notes_on_the_results": {"notes": ["The free electrons' plasma energy is 2.95 eV (2.6 across c and 3.5 along c). The plasmon is given for light polarised along c, where the crystal conducts best. That polarisation's ε₁ first rises through zero at 1.96 eV, but with an ε₂ of 13 that is too damped to count as a plasmon. The lowest zero that is sharp, or has little loss, is the plasmon at 11.57 eV.", "Up to 8 eV, the mean ε₂ of the transitions between bands has a local peak of 13 at 4.0 eV. For light polarised along c, the ε₂ of the transitions between bands is already over 1 at 0.3 eV, the lowest energy that is looked at, so no onset is given. A clear window, in which it stays under 1 just above the plasmon, is looked for only where the plasmon lies under 5 eV.", "At 633 nm, depending on the polarisation, it reflects 54% across c and 46% along c, a contrast of 7 points by the unrounded values.", "The absorption of a small sphere of it in water has no strong, clear peak between 0.5 and 5 eV, but rises to 43 μm² per μm³ by 5 eV. The sphere's plasmon needs ε₁ near −3.5 and a small ε₂.", "From 4.73 eV to 5.52 eV, ε₁ is negative for one polarisation and positive for another, and that is the widest of several such stretches. But to count as hyperbolic it has to be larger in size than ε₂ in both, and no such range is 0.05 eV wide. Within that stretch it comes nearest at 4.88 eV, where ε is 0.87 + 11i across c and −0.71 + 12i along c."]}, "run_times": {"this_property": ["r²SCAN single point with independent-particle optics (14 atoms, 288 k-points, 294 bands, k·p interpolation between the k-points): 98 s on 16 vCPUs (Intel Xeon)."]}}